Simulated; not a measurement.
{"formula": "TlLaGeSe4", "space_group": "Pbca", "property": "doping limits", "method": {"name": "r²SCAN+rVV10 supercells of the charged native defects, at one k-point, corrected for their size, and set against HSE06's band edges", "program": "VASP 6.6.1, with our DFT code for the band edges and the permittivity, and pydefect 0.10.1 for the correction", "known_error": "Where two crystals' limits differed by 0.75 eV or more, the one with the lower value had reached the higher measured carrier density in 26 of 26 p-type pairs, mostly against three oxides, and 36 of 47 n-type ones, and in wide gaps the limits can be too hopeful by 0.7 eV or more."}, "notes": ["A limit is the Fermi level at which the first of these native defects costs nothing, and says nothing of whether a dopant dissolves or is shallow.", "The remaining notes are on the crystal's structure and ground state.", "The gap in r²SCAN+rVV10 is typically 20 to 30% too narrow, by our tests.", "With spin–orbit coupling a gap in r²SCAN+rVV10 is usually too narrow, so it needn't be nearer the real one than the gap without."], "caution": "The crystal's structure or ground state is in some doubt; see the notes after the results.", "structure": {"cell": {"a": 7.132, "b": 19.116, "c": 11.54}, "sites": [["Tl", "8c", 0.1695, 0.1969, 0.2476], ["La", "8c", 0.2277, 0.0664, 0.8935], ["Ge", "8c", 0.2158, 0.1134, 0.5564], ["Se", "8c", 0.0331, 0.685, 0.0015], ["Se", "8c", 0.0726, 0.5844, 0.4069], ["Se", "8c", 0.0932, 0.6605, 0.7031], ["Se", "8c", 0.1232, 0.0047, 0.6411]], "relaxed_in": "r²SCAN+rVV10", "starting_structure": "a measured one from the Crystallography Open Database"}, "values": {"host_band_gap_eV": 1.99, "p_type_limit_above_valence_band_eV": null, "n_type_limit_below_conduction_band_eV": 0.57, "growth_for_these_limits": "the best for each doping"}, "ground_state": {"method": "r²SCAN+rVV10", "program": "our DFT code", "energy_above_hull_meV_per_atom": 0, "magnetic_order": "none"}, "notes_on_the_results": {"notes": ["The limits are from vacancies of Tl, La, Ge and Se; the vacancy of a whole GeSe₄ ion; interstitial Tl, La, Ge and Se; the antisites Se on La, Se on Tl, Se on Ge, La on Se, La on Tl, Tl on Se, Ge on La, Ge on Tl, La on Ge, Tl on La and Ge on Se. Of the sites of Se, only three were calculated. Net charges are in brackets, with any spin. With its electrons paired, each is taken at its usual charges, or, if it has none, at growing charges of both signs, up to one that is too great for it, and beyond 4 only as far as its ions' full charges lead. Unpaired electrons are tried where one of those states has a level for them. A listed state needn't be the defect's stable one anywhere in the gap, and at a high charge may include carriers that the host traps beside it. No molecular ion was calculated as an interstitial. The supercell has 112 atoms, and its images lie 13.6 Å apart. There, at one mean-value k-point, away from Γ, VASP relaxed 124 defect structures with PBEsol, and then, with r²SCAN+rVV10, each defect's best at each charge that it held. A relaxation stops, often at its first step in the second functional, once it is predicted to gain under 4 meV more in the first or 8 meV in the second, and that gain is counted. One that runs out of steps may have up to 50 meV left. The size correction (after Kumagai and Oba) uses a static permittivity taken as 14.4 to 19.1 by axis. In our DFT code's perturbation theory with r²SCAN a polar vibration is too near zero in frequency to fix the permittivity, and that vibration is taken as real and very soft.", "Aligned by the mean electrostatic potential, HSE06's valence-band top lies 0.20 eV below r²SCAN+rVV10's, and its conduction-band bottom 0.18 eV above r²SCAN+rVV10's, whose gap is 1.61 eV with the supercell's settings. These values leave out spin–orbit coupling, which narrows the ground state's gap by 0.13 eV. The chemical potentials are bounded by the crystal's competing phases, calculated in our DFT code with r²SCAN+rVV10 at 0 K. Any lower form of its own formula is ignored.", "p-type limit: not settled, since the whole cell rearranged around one form of interstitial La (3+), interstitial Tl (+), interstitial Ge (4+), one form of interstitial Ge (2+), Se on Tl (3+), Se on Tl (+) and Ge on Tl (3+), which might pin first. The structures that did settle put it at −0.14 eV or more, counted from the valence-band top into the gap. Only with the Fermi level at that value would La on Tl (2+) cost nothing. This is with chemical potentials, counted from the elements at 0 K, of −0.80 eV for Tl, −6.08 eV for La, −0.96 eV for Ge and −0.02 eV for Se, in equilibrium with solid Tl₂Ge₂Se₅ from the Materials Project, solid LaSe₂ from the Materials Project and solid Tl₂GeSe₄ (structure by analogy). The limit depends on how stable solid Tl₂GeSe₄ really is, for which only a predicted structure was used.", "In that growth, with the Fermi level at the valence-band top, the formation energies, in the order in which the donors would pin it, are 0.29 eV for La on Tl (2+), 0.45 eV for interstitial Tl (3+), 0.72 eV for Tl on Se (3+), 0.66 eV for Se on Ge (2+), 0.69 eV for the Se vacancy (2+), 0.98 eV for interstitial Ge (2+), 1.51 eV for interstitial La (3+), 3.08 eV for La on Se (5+), 2.58 eV for the GeSe₄ vacancy (4+), 1.36 eV for Tl on Se (2+, spin 1/2), 3.57 eV for La on Se (4+, spin 1/2), 2.90 eV for La on Se (3+), 0.99 eV for Ge on Tl (+), 1.18 eV for Se on La (+), 1.20 eV for Se on Ge (+, spin 1/2), 2.57 eV for interstitial La (2+, spin 1/2), 1.31 eV for Ge on La (+), 1.76 eV for Tl on Se (+), 1.91 eV for La on Tl (+, spin 1/2), 4.19 eV for La on Se (2+, spin 1/2), 2.21 eV for interstitial Ge (+, spin 1/2) and 5.04 eV for La on Se (+). Where a defect costs more at a greater charge, by these energies it never takes that charge with the Fermi level in the gap. For a lower form of La on Se (+), a lower form of La on Se (3+) and a lower form of Tl on Se (+) there is only a rough estimate from PBEsol, by which each would pin the Fermi level later. La on Tl (2+) has 7 Se at 3.04 to 3.48 Å, 1 Tl at 3.63 Å and 1 Ge at 4.03 Å, where Tl had 7 Se at 3.24 to 3.93 Å, 2 Tl at 3.57 Å and 1 Ge at 3.92 Å (of which 1 Tl is now 3.93 Å away), and lies 0.3 Å off the site.", "n-type limit: 0.57 eV, counted from the conduction-band bottom into the gap. With the Fermi level there, the Tl vacancy (−) and Tl on La (2−) cost nothing. This is in the growth that favours n-type doping most, with chemical potentials, counted from the elements at 0 K, of −0.44 eV for Tl, −4.95 eV for La, 0.00 eV for Ge and −0.63 eV for Se, in equilibrium with elemental Ge and solid TlLa₅Se₈ from the Materials Project.", "In that growth, with the Fermi level at the conduction-band bottom, the formation energies, in the order in which the acceptors would pin it, are −0.57 eV for the Tl vacancy (−), −1.14 eV for Tl on La (2−), −0.75 eV for the La vacancy (3−), −0.59 eV for the Ge vacancy (4−), −0.01 eV for the Ge vacancy (3−, spin 1/2), 0.01 eV for Ge on La (−), 0.47 eV for Tl on Se (3−), 0.52 eV for Se on La (3−), 0.30 eV for Tl on La (−, spin 1/2), 0.85 eV for Ge on Se (2−), 0.89 eV for the La vacancy (2−, spin 1/2), 1.05 eV for Tl on Se (2−, spin 1/2), 1.05 eV for interstitial Se (2−), 1.33 eV for Se on La (2−, spin 1/2), 1.41 eV for La on Ge (−), 1.46 eV for Ge on Se (−, spin 1/2), 1.54 eV for Tl on Se (−), 1.89 eV for Se on La (−) and 3.30 eV for La on Se (−). For La on Se (3−) and a lower form of Tl on Se (−) there is only a rough estimate from PBEsol, by which each would pin the Fermi level later. Around the Tl vacancy (−), its 7 nearest Se (at first 3.24 to 3.93 Å away) move by under 0.05 Å on average, its 2 nearest Tl (at first 3.57 Å away) move about 0.25 Å inwards, and its nearest Ge (at first 3.92 Å away) moves about 0.05 Å inwards.", "Interstitial Tl (2+), Se on La (3+) and Se on La (2+) are left out, since each doesn't hold that charge here, and takes electrons from the valence band or from distant atoms. The Se vacancy (2−), the Se vacancy (−), interstitial Se (−), Se on La (5−) and Se on La (4−) are left out, since each doesn't hold that charge here, and gives electrons to the conduction band or to distant atoms. Whether a defect holds a charge was tested only in PBEsol or r²SCAN, so a state that is left out might be held with the Fermi level between r²SCAN's band edge and HSE06's. A hole or an electron in a wide orbital that is made of a band's own states is taken to move with that band's edge from r²SCAN to HSE06. The formation energies above include that change, which is 0.18 eV for La on Tl (+, spin 1/2), 0.20 eV for the La vacancy (2−, spin 1/2) and 0.18 eV for Tl on Se (2−, spin 1/2).", "The remaining notes are on the crystal's structure and ground state.", "The ground state's band edges weren't searched for again with spin–orbit coupling, so its gap with that may be too wide."]}, "run_times": {"this_property": ["Our DFT code, r²SCAN single point (56 atoms, 6 k-points): 1.7 min on 4 vCPUs (Intel Xeon).", "Our DFT code, r²SCAN single point (56 atoms, 30 k-points): 59 s on 16 vCPUs (Intel Xeon).", "Our DFT code, r²SCAN single point with band energies, 5 runs (56 atoms): from 33 s (6 k-points, bands at 23 k-points) to 1.8 min (6 k-points, bands at 42 k-points) on 16 vCPUs, summing to 4.8 min.", "Our DFT code, HSE06 single point with band energies (56 atoms, 4 k-points, bands at 3 k-points): 17 min on 32 vCPUs (Intel Xeon).", "Our DFT code, r²SCAN DFPT Γ-point phonons, permittivity and Born charges with their ground state (56 atoms, 12 k-points, further k-points of its own for the field's response): 16 min on 16 vCPUs (Intel Xeon).", "pydefect, finite-size charge corrections, 165 runs: 2 to 4 s each on 4 vCPUs, summing to 6.2 min.", "Its runs, timed or not, include those on the perfect crystal, and any on an element, but not those behind its hull of competing phases."]}}